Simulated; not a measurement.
{"formula": "YCuO2", "space_group": "P6_3/mmc", "property": "core-level binding energy in X-ray photoemission", "of": {"line": "O 1s"}, "method": {"name": "HSE06 without the valence electrons' spin–orbit coupling, with a core electron taken out of one atom in a supercell of 72 atoms, and the valence electrons relaxed (ΔSCF)", "program": "dft", "known_error": "In our tests without moments, this calculation in HSE06 missed 25 measured lines of B to Ti by 0.45 eV on average, mostly on the low side."}, "notes": ["The hole leaves the supercell charged. The DFT code adds 0.42 eV for its periodic images, with the electrons' permittivity of 4.2 to 4.9 that it gives in r²SCAN.", "Counted from the valence band's top, an energy tells as much of that top as of the atom's charge, and a spectrum that is counted from the Fermi level would lie higher.", "The energies are the calculation's own, with no measured line to set their scale. In the supercell, the DFT code's search for a lower state of the electrons was off. Satellites, vibrations and surfaces are left out.", "The remaining notes are on the crystal's structure and ground state.", "r²SCAN binds monovalent Cu in oxides too weakly against divalent Cu and the metal, by about 0.1 eV for each Cu atom in our test against measurement. So it makes Cu₂O unstable against CuO and Cu, though the real one is stable.", "r²SCAN puts Cu's and Ag's filled d levels too high, so such a compound's gap is typically 0.8 to 1.5 eV too narrow, and can close."], "values": {"binding_energy_from_the_valence_band_top_eV": 527.94, "counted_from": "the valence band's top"}, "structure": {"cell": {"a": 3.533, "c": 11.329}, "sites": [["Y", "2a", 0, 0, 0], ["Cu", "2c", "1/3", "2/3", 0.25], ["O", "4f", "1/3", "2/3", 0.0904]], "relaxed_in": "r²SCAN", "starting_structure": "a calculated one from the Materials Project"}, "ground_state": {"method": "r²SCAN", "program": "dft", "energy_above_hull_meV_per_atom": 20, "magnetic_order": "none"}, "notes_on_the_results": {"notes": ["The same calculation in plain r²SCAN gives 529.34 eV. Part of that difference is the core's own, and alike in all of the element's crystals."]}, "run_times": {"this_property": ["HSE06 single point (8 atoms, 72 k-points): 11 s on 16 vCPUs (AMD EPYC).", "r²SCAN DFPT permittivity and Born charges with their ground state (8 atoms, 192 k-points, 256-point k-mesh for the field's response in a reduced basis): 4.2 min on 4 vCPUs (Intel Xeon).", "pydefect, image-charge correction: 2 s on 4 vCPUs (AMD EPYC).", "HSE06 ΔSCF core-level binding energy from a ground state and a spin-polarised core-hole run (72 atoms, 2×2×2 k-mesh): 22 min on 32 vCPUs (AMD EPYC).", "r²SCAN single point (8 atoms, 72 k-points): 6 s on 4 vCPUs (Intel Xeon).", "r²SCAN ΔSCF core-level binding energy from a ground state and a spin-polarised core-hole run (72 atoms, 2×2×2 k-mesh): 72 s on 16 vCPUs (AMD EPYC).", "Together these used 13 vCPU-hours."]}}